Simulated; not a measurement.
{"formula": "TlHCO2", "space_group": "Pnna", "property": "point defect", "of": {"defect": "Sr on Tl's site"}, "method": {"name": "r²SCAN supercell at one k-point, searched from several starting structures in PBEsol, corrected for its size, and set against HSE06's band edges", "program": "VASP 6.6.1, with our DFT code for the band edges and the permittivity, and pydefect 0.10.1 for the correction"}, "notes": ["Charges from +1 to −1 were calculated, in a supercell of 80 atoms whose images lie 11.6 Å apart. There, at one mean-value k-point, away from Γ, VASP relaxed eleven defect structures with PBEsol, and then, with r²SCAN, the best at each charge that the defect held. A relaxation stops, often at its first step in the second functional, once it is predicted to gain under 4 meV more in the first or 8 meV in the second, and that gain is counted. One that runs out of steps may have up to 50 meV left. The size correction (after Kumagai and Oba) uses a static permittivity of 7 to 23 by axis.", "The band edges are HSE06's, by our DFT code, 4.4 eV apart. Aligned by the mean electrostatic potential, HSE06's valence-band top lies 0.42 eV below r²SCAN's, and its conduction-band bottom 0.26 eV above r²SCAN's, whose gap is 3.72 eV with the supercell's settings. These values leave out spin–orbit coupling, which narrows the ground state's gap by 0.26 eV. Unless it is said below, a deep level stays put while those edges move, so its depth changes by that edge's shift.", "Only the nearest neighbours are listed, so longer bonds may be left out.", "The remaining notes are on the crystal's structure and ground state.", "The gap in r²SCAN is typically 20 to 30% too narrow, by our tests.", "With spin–orbit coupling a gap in r²SCAN is usually too narrow, so it needn't be nearer the real one than the gap without."], "caution": "Some of these results are doubtful; see the notes after them.", "values": {"stable_charges": null, "transition_levels": null, "formation_energy_with_fermi_level_at_valence_band_top_eV": null, "formation_energy_with_fermi_level_in_mid_gap_eV": null}, "structure": {"cell": {"a": 6.759, "b": 7.926, "c": 5.814}, "sites": [["Tl", "4c", 0.25, 0, 0.2364], ["H", "4d", 0.6659, 0.25, 0.25], ["C", "4d", 0.8296, 0.25, 0.25], ["O", "8e", 0.0842, 0.6702, 0.592]], "relaxed_in": "r²SCAN", "starting_structure": "a calculated one from the Materials Project"}, "ground_state": {"method": "r²SCAN", "program": "our DFT code", "energy_above_hull_meV_per_atom": 106, "magnetic_order": "none"}, "notes_on_the_results": {"notes": ["The defect's levels aren't settled, since at a charge of −1 the whole cell rearranged. Started from the same rearrangement, the perfect supercell gains nothing that matters in PBEsol, so the rearrangement is the defect's own, and reaches too far for this cell.", "The study goes on without counting those runs of the defect, so none of the numbers below is settled. As the Fermi level rises through the gap, the defect's charge goes from +1 to 0. (+1/0) lies 3.33 eV above the valence-band top and 1.08 eV below the conduction-band bottom: its electron traps itself on and around one C (one with 2 O neighbours). That comes from the closed shell's own orbital, counted from the band edge, which avoids the self-interaction that spreads such a carrier. This level moves with that edge, so HSE06's shift is no part of its depth. A missing state could only deepen the donor level.", "At a charge of +1, it has 6 O at 2.51 to 2.55 Å, where Tl had 4 O at 2.59 to 2.76 Å, and 2 O atoms have moved 1.1 Å towards the defect's site. At a charge of 0 the defect has the trapped electron. 39% of its orbital is on one C, with 42% in all on two O and 7% on one Tl nearby. The C's 2 bonds to O, of 1.26 Å, lengthen by 0.08 Å. The C moves 0.22 Å relative to those neighbours.", "Formation energy, not settled: 1.03 eV with the Fermi level in mid-gap (−1.17 eV at the valence-band top and 2.16 eV at the conduction-band bottom), with chemical potentials, counted from the elements at 0 K, of −5.71 eV for Sr and −0.38 eV for Tl, in equilibrium with elemental C, solid H₂O from the Materials Project, solid Tl₂CO₃ from the Materials Project, solid SrCO₃ from the Materials Project and solid TlHCO₃ (structure by analogy). By these energies the crystal can't form from H₂ and O₂ at 1000 K and 1 bar (−0.71 eV for H and −1.10 eV for O), so, of the growths that its competing phases allow, the one that needs the least of those gases is taken, whether or not it is the best. Where the energy is below zero, the defect would form until it had moved the Fermi level. These energies put the crystal 106 meV per atom above its competing phases of other formulas, so it is taken as level with them, which narrows the chemical potentials' range or fixes them.", "At a charge of 0 the defect can capture a hole from the valence-band top, which frees 3.33 eV. Its luminescence isn't settled, since its levels aren't, so these numbers are only for information. The atoms then move, by 9.6 amu^½ Å in mass-weighted distance, and give 1.72 eV to phonons, so the emission peaks at 1.61 eV. Of that relaxation, 0.37 eV is the correction for the cell's size, mostly for the ions' polarisation beyond it. The motion and its forces are only those within the cell. By the forces that set off that motion, the phonons' mean energy is 106 meV, and so the Huang–Rhys factor is 16. That makes the band 1.01 eV wide at half its height in the cold, and 1.02 eV at 300 K. The two states' parabolas cross 0.38 eV up, which is the classical barrier to capture without light. Any error in HSE06's gap passes into these energies.", "At a charge of −1 at least one starting structure didn't settle, or rearranged the whole cell, and is left out.", "These further numbers aren't settled. Another state at a charge of −1 isn't counted, since the whole cell rearranged. If it is counted, then by r²SCAN's own states, at +1, 0 and −1, without the trapped one, (0/−1) lies 0.47 eV below the conduction-band bottom.", "The remaining notes are on the crystal's structure and ground state.", "The crystal's relaxation began in space group Pna2_1 with 20 atoms in the primitive cell, and ended within 0.03 Å of the higher symmetry of space group Pnna."], "on_the_method": {"known_error": "Twenty donors' levels were 0.15 eV from measured ones on average, but the seven deeper than 0.1 eV were 0.4 off and the worst 1.4; formation energies were 0.5 eV off for Schottky and Frenkel pairs, nearly all in halides, and a like calculation of neutral oxygen vacancies was 0.8 eV off."}}, "run_times": {"this_property": ["Our DFT code, r²SCAN single point, 2 runs (20 atoms): 9 s (36 k-points) and 17 s (120 k-points) on 4 vCPUs (AMD EPYC).", "Our DFT code, HSE06 single point (20 atoms, 24 k-points): 33 s on 16 vCPUs (AMD EPYC).", "Our DFT code, r²SCAN single point with band energies (20 atoms, 64 k-points, bands at 4 k-points): 13 s on 4 vCPUs (AMD EPYC).", "Our DFT code, r²SCAN DFPT Γ-point phonons, permittivity and Born charges with their ground state (20 atoms, 36 k-points, further k-points of its own for the field's response): 43 s on 16 vCPUs (AMD EPYC).", "pydefect, finite-size charge corrections, 18 runs: 2 to 4 s each on 4 vCPUs, summing to 53 s.", "Its runs, timed or not, include those on the perfect crystal, and any on an element, but not those behind its hull of competing phases."]}}